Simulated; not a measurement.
{"series": "Nb adatoms at steps of Ru", "what_changes": "the step", "about": "These values are gathered from the members' own records, and the series may have further members that aren't given here. A pair of members is compared in the methods that have both. The methods disagree on it if two put it in opposite orders, each by more than any stated margin, and it's otherwise too close to tell if one is within that margin. Signs are counted likewise. A percentage is null where the mean size is within the margin. Agreement between methods doesn't show that they're right.", "quantities": [{"quantity": "barrier for hopping along the step's foot, in eV", "methods_and_checks": ["Plane-wave PAW in the DFT code. Sites and paths were searched on a learned potential that was corrected to each member's first method, and were converged in every semilocal one, while any hybrid's values are single points. The steps lie only four to six rows apart, and wider terraces weren't tried. That, the slab's thinness and its k-mesh can each move a small value by a large part of itself. A barrier for hopping is the highest saddle on the lowest route that was found from the adatom's lowest site to a copy of it, less that site's energy. Against 5 measured barriers along steps, r²SCAN+rVV10's median error is 35% (0.27 eV), and against 10 measured Ehrlich–Schwoebel barriers it is 0.15 eV (120% of their mean size), with 0.68 eV the worst. PBEsol's are 39% and 136%, and RPBE's 30% and 98%. Always guessing the median measured value would err by 18% and 0.05 eV (44%), so both miss our marks. It was noticed afterwards that one measured descent probably counts from a trap at the step's brink. Counted so, r²SCAN+rVV10's median error falls to 0.10 eV (85%), which still misses. Real steps have kinks, at which descent can be easier."], "members": [{"member": "a B step (with a triangular microfacet) of Ru(0001)", "note": "Its own record lists a doubt.", "PBEsol": 0.542, "r²SCAN+rVV10": 0.557, "RPBE": 0.502}, {"member": "an A step (with a square microfacet) of Ru(0001)", "note": "Its own record lists a doubt.", "PBEsol": 0.907, "r²SCAN+rVV10": 0.885, "RPBE": 0.835}], "agreement": {"margin": 0.02, "all methods": {"on_each_member's_sign": {"agree": 2, "disagree": 0}, "on_each_pair's_order": {"agree": 1, "disagree": 0}}, "r²SCAN+rVV10 against PBEsol": {"on_each_member's_sign": {"agree": 2, "disagree": 0}, "on_each_pair's_order": {"agree": 1, "disagree": 0}, "mean_difference": -0.0035, "mean_absolute_difference_as_percent_of_the_mean_size": 2.6, "mean_absolute_difference_in_changes_between_members_as_percent_of_their_mean_size": 10.1}, "RPBE against PBEsol": {"on_each_member's_sign": {"agree": 2, "disagree": 0}, "on_each_pair's_order": {"agree": 1, "disagree": 0}, "mean_difference": -0.056, "mean_absolute_difference_as_percent_of_the_mean_size": 7.7, "mean_absolute_difference_in_changes_between_members_as_percent_of_their_mean_size": 8.8}}}, {"quantity": "Ehrlich–Schwoebel barrier, by a hop, in eV", "methods_and_checks": ["Plane-wave PAW in the DFT code. Sites and paths were searched on a learned potential that was corrected to each member's first method, and were converged in every semilocal one, while any hybrid's values are single points. The steps lie only four to six rows apart, and wider terraces weren't tried. That, the slab's thinness and its k-mesh can each move a small value by a large part of itself. An Ehrlich–Schwoebel barrier is the descent's saddle less that of the terrace's hop. Against 5 measured barriers along steps, r²SCAN+rVV10's median error is 35% (0.27 eV), and against 10 measured Ehrlich–Schwoebel barriers it is 0.15 eV (120% of their mean size), with 0.68 eV the worst. PBEsol's are 39% and 136%, and RPBE's 30% and 98%. Always guessing the median measured value would err by 18% and 0.05 eV (44%), so both miss our marks. It was noticed afterwards that one measured descent probably counts from a trap at the step's brink. Counted so, r²SCAN+rVV10's median error falls to 0.10 eV (85%), which still misses. Real steps have kinks, at which descent can be easier."], "members": [{"member": "a B step (with a triangular microfacet) of Ru(0001)", "note": "Its own record lists a doubt."}, {"member": "an A step (with a square microfacet) of Ru(0001)", "note": "Its own record lists a doubt."}]}, {"quantity": "Ehrlich–Schwoebel barrier, by exchange, in eV", "methods_and_checks": ["Plane-wave PAW in the DFT code. Sites and paths were searched on a learned potential that was corrected to each member's first method, and were converged in every semilocal one, while any hybrid's values are single points. The steps lie only four to six rows apart, and wider terraces weren't tried. That, the slab's thinness and its k-mesh can each move a small value by a large part of itself. An Ehrlich–Schwoebel barrier is the descent's saddle less that of the terrace's hop. Against 5 measured barriers along steps, r²SCAN+rVV10's median error is 35% (0.27 eV), and against 10 measured Ehrlich–Schwoebel barriers it is 0.15 eV (120% of their mean size), with 0.68 eV the worst. PBEsol's are 39% and 136%, and RPBE's 30% and 98%. Always guessing the median measured value would err by 18% and 0.05 eV (44%), so both miss our marks. It was noticed afterwards that one measured descent probably counts from a trap at the step's brink. Counted so, r²SCAN+rVV10's median error falls to 0.10 eV (85%), which still misses. Real steps have kinks, at which descent can be easier."], "members": [{"member": "a B step (with a triangular microfacet) of Ru(0001)", "note": "Its own record lists a doubt."}, {"member": "an A step (with a square microfacet) of Ru(0001)", "note": "Its own record lists a doubt."}]}, {"quantity": "energy at the step's foot, from the terrace, in eV", "methods_and_checks": ["Plane-wave PAW in the DFT code. Sites and paths were searched on a learned potential that was corrected to each member's first method, and were converged in every semilocal one, while any hybrid's values are single points. The steps lie only four to six rows apart, and wider terraces weren't tried. That, the slab's thinness and its k-mesh can each move a small value by a large part of itself. It is negative where the step's foot binds the adatom more strongly than the terrace does. It wasn't checked against measurements."], "members": [{"member": "a B step (with a triangular microfacet) of Ru(0001)", "note": "Its own record lists a doubt."}, {"member": "an A step (with a square microfacet) of Ru(0001)", "note": "Its own record lists a doubt."}]}, {"quantity": "adsorption energy at the step's foot, in eV", "methods_and_checks": ["Plane-wave PAW in the DFT code. Sites and paths were searched on a learned potential that was corrected to each member's first method, and were converged in every semilocal one, while any hybrid's values are single points. The steps lie only four to six rows apart, and wider terraces weren't tried. That, the slab's thinness and its k-mesh can each move a small value by a large part of itself. An adsorption energy is from the clean slab and the free atom, and is negative where the atom binds. Against 26 measured adsorption energies of metal atoms, nearly all on metals, r²SCAN+rVV10's median error is 26% (0.53 eV; always guessing the measured median gives 15%), and it binds too strongly in 21. That misses our mark of 10%."], "members": [{"member": "a B step (with a triangular microfacet) of Ru(0001)", "note": "Its own record lists a doubt.", "PBEsol": -8.168, "r²SCAN+rVV10": -7.312, "RPBE": -6.748}, {"member": "an A step (with a square microfacet) of Ru(0001)", "note": "Its own record lists a doubt.", "PBEsol": -8.586, "r²SCAN+rVV10": -7.755, "RPBE": -7.155}], "agreement": {"margin": 0.02, "all methods": {"on_each_member's_sign": {"agree": 2, "disagree": 0}, "on_each_pair's_order": {"agree": 1, "disagree": 0}}, "r²SCAN+rVV10 against PBEsol": {"on_each_member's_sign": {"agree": 2, "disagree": 0}, "on_each_pair's_order": {"agree": 1, "disagree": 0}, "mean_difference": 0.843, "mean_absolute_difference_as_percent_of_the_mean_size": 10.1, "mean_absolute_difference_in_changes_between_members_as_percent_of_their_mean_size": 6.0}, "RPBE against PBEsol": {"on_each_member's_sign": {"agree": 2, "disagree": 0}, "on_each_pair's_order": {"agree": 1, "disagree": 0}, "mean_difference": 1.43, "mean_absolute_difference_as_percent_of_the_mean_size": 17.0, "mean_absolute_difference_in_changes_between_members_as_percent_of_their_mean_size": 2.6}}}]}